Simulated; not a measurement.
{"formula": "Rb2LiBiF6", "space_group": "Fm-3m", "property": "Bader charges", "method": {"name": "r²SCAN, with Bader's analysis of the density", "program": "our DFT code", "known_error": "In our tests on over 100 crystals, our DFT code's and VASP's mean charges of an element differed by 0.01 e in the median, and by about 0.3 e at most, in perchlorates, where our DFT code's match a calculation with all the electrons."}, "notes": ["A Bader charge is not an oxidation state: in a salt it's usually smaller, and in an alloy it also counts how the atoms share the space.", "Our own script averages the atoms' charges, and gives any maximum of the density on a bond between two like atoms of a non-metal or metalloid to those atoms.", "The values leave out spin–orbit coupling.", "The remaining notes are on the crystal's structure and ground state.", "Without spin–orbit coupling, the gap in r²SCAN of a compound of Pb, Bi or Po can be far wider than the real one, as it is in PbTe and Bi₂Te₃.", "With spin–orbit coupling a gap in r²SCAN is usually too narrow, so it needn't be nearer the real one than the gap without."], "structure": {"cell": {"a": 8.665}, "sites": [["Rb", "8c", 0.25, 0.25, 0.25], ["Li", "4a", 0, 0, 0], ["Bi", "4b", 0.5, 0.5, 0.5], ["F", "24e", 0.2397, 0, 0]], "relaxed_in": "r²SCAN", "starting_structure": "a calculated one from the Materials Project"}, "values": {"mean_charges_e": {"Rb": 0.9, "Li": 0.93, "Bi": 2.18, "F": -0.82}, "mean_basin_volumes_Å3": {"Rb": 24.4, "Li": 3.1, "Bi": 16.5, "F": 15.7}}, "ground_state": {"method": "r²SCAN", "program": "our DFT code", "energy_above_hull_meV_per_atom": 39, "magnetic_order": "none"}, "run_times": {"this_property": ["Our DFT code, r²SCAN single point with Bader charges (10 atoms, 6×6×6 k-mesh): 7 s on 4 vCPUs (Intel Xeon)."]}}